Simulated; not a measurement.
{"formula": "CsZn5Cl11", "space_group": "C2/m", "property": "refractive index and optical absorption", "method": {"name": "r²SCAN+rVV10 by independent particles, moved to HSE06's gap, without excitons, local fields, phonons or spin–orbit coupling", "program": "dft", "known_error": "In our tests on 54 crystals with direct gaps over 1.2 eV, it missed the refractive index measured below the gap by 3% on average, while Abbe numbers were about a quarter too high, and absorption near the edge was often only half the measured."}, "notes": ["The onsets rest on HSE06's gap, which is too narrow in such halides, and leave out excitons, which lower a real edge and so take back part of that error. In our tests on five, that gap lay from 1.5 eV under the measured edge of absorption to 0.3 above it.", "The remaining notes are on the crystal's structure and ground state.", "The gap of a halide in r²SCAN+rVV10 is typically 25 to 35% too narrow, by our tests."], "caution": "The crystal's structure or ground state is in some doubt; see the notes after the results.", "structure": {"cell": {"a": 9.888, "b": 13.13, "c": 7.382, "beta": 118.8}, "sites": [["Cs", "2a", 0, 0, 0], ["Zn", "2b", 0, 0.5, 0], ["Zn", "8j", 0.2328, 0.1418, 0.6203], ["Cl", "2c", 0, 0, 0.5], ["Cl", "4i", 0.3742, 0, 0.5945], ["Cl", "8j", 0.0768, 0.22, 0.3229], ["Cl", "8j", 0.1907, 0.3738, 0.04]], "relaxed_in": "r²SCAN+rVV10", "starting_structure": "a guess, made by putting other elements into another crystal's structure, and relaxing or resizing it with learned potentials"}, "values": {"refractive_index_at_long_wavelengths": 1.78, "electronic_permittivity": 3.17, "refractive_index_at_589_nm": 1.81, "refractive_index_at_589_nm_by_polarisation": {"at 26° from a": 1.78, "along b": 1.82, "at 54° from c": 1.83}, "birefringence_at_long_wavelengths": 0.052, "birefringence_at_589_nm": 0.055, "abbe_number": 41, "onset_of_direct_absorption_at_1_per_μm_eV": 5.61, "onset_above_band_gap_eV": 0.31, "onset_of_direct_absorption_at_10_per_μm_eV": 6.23, "direct_absorption_at_589_nm_per_μm": 0, "efficiency_of_an_ideal_solar_cell_0.5_μm_thick_by_direct_absorption_percent": 0.0}, "ground_state": {"method": "r²SCAN+rVV10", "program": "dft", "energy_above_hull_meV_per_atom": 63, "magnetic_order": "none"}, "notes_on_the_results": {"notes": ["Every transition is moved up by 0.90 eV, which makes the least direct gap 5.40 eV, as in HSE06. The band gap in HSE06 is 5.30 eV, and without phonons nothing is absorbed between the two.", "The transition across r²SCAN+rVV10's least direct gap, at Γ, is allowed: its Kane energy 2|p|²/m is 1.20 eV, as a mean over polarisations.", "Some polarisation reaches 1 per μm at 5.42 eV, and at 5.89 eV all of them do, a spread of 0.47 eV. The first polarisation lies along b and the last at 9° from c, 90° apart.", "Up to 12 eV, the mean ε₂, smoothed by 0.1 eV, has peaks of 4.5 at 8.9 eV and 4.3 at 10.9 eV.", "The remaining notes are on the crystal's structure and ground state.", "The crystal's strongest bonds, judged by their lengths, formed layers before its relaxation, and now form a three-dimensional network."]}, "run_times": {"this_property": ["HSE06 single point with band energies (17 atoms, 18 k-points, bands at 4 k-points): 12 s on 16 vCPUs (AMD EPYC).", "r²SCAN+rVV10 single point with independent-particle optics (17 atoms, 45 k-points, 150 bands, k·p interpolation between the k-points): 46 s on 4 vCPUs (AMD EPYC).", "r²SCAN+rVV10 single point with independent-particle optics (17 atoms, 45 k-points, 1 k-point for the optics, 39 empty bands): 32 s on 4 vCPUs (AMD EPYC).", "Together these used 8.4 vCPU-minutes."]}}